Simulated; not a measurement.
{"formula": "GaGeCl", "space_group": "Cmcm", "property": "relaxed structure and formation energy", "method": {"name": "r²SCAN+rVV10", "program": "dft", "known_error": "On layered crystals in our tests, it missed measured formation enthalpies by 0.08 eV per atom and volumes by 1.9% on average. Its competing phases and elements may have used any of our builds. Put on one zero, their energies agreed within 0.13 meV per atom in nine of ten, but about one magnetic run in fifty ended in another state."}, "notes": ["A learned potential took the relaxation's first steps, and DFT finished it. No distortion of lower symmetry was looked for, except any that an order of spins or orbitals brings, so the crystal may be unstable against one.", "The hull is built from a list of measured and predicted phases of these elements, in the same method. Most of those were relaxed by a learned potential and then loosely by DFT, which in a few left the potential's cell as it was.", "The formation energy is relative to α-Ga, diamond Ge and Cl₂ molecules.", "Our list of phases has no other structure of this formula, so none was compared."], "caution": "Some of these results are doubtful; see the notes after them.", "values": {"formation_energy_eV_per_atom": -0.613, "energy_above_hull_meV_per_atom": 16, "cohesive_energy_eV_per_atom": 3.41, "band_gap_eV": 0.63, "gap_is_direct": true, "least_direct_gap_eV": 0.63, "density_g_per_cm3": 4.08, "volume_Å3_per_atom": 24.11, "magnetic_order": "none", "dimensions_of_bonding": 2, "is_polar": false, "nearest_neighbours_Å": {"Ga–Cl": 2.4, "Ge–Ge": 2.42}, "neighbours": {"Ga": "2 Cl at 2.40 Å and 2 Ge at 2.43 Å [GaCl₂Ge₂ tetrahedron, angles 105 to 123°]", "Ge": "2 Ge at 2.42 Å and 2 Ga at 2.43 Å", "Cl": "2 Ga at 2.40 Å (105° apart)"}, "shortest_distances_of_other_pairs_Å": {"Ga–Ga": 3.81}, "lowest_mixture_of_other_formulas": [{"formula": "GaCl2", "space_group": "C2/m", "share_of_atoms": 0.5, "formation_energy_eV_per_atom": -1.258, "structure_is_by_analogy": true}, {"formula": "Ge", "share_of_atoms": 0.333}, {"formula": "Ga", "share_of_atoms": 0.167}], "energy_above_that_mixture_meV_per_atom": 16}, "structure": {"cell": {"a": 4.261, "b": 17.844, "c": 3.805}, "sites": [["Ga", "4c", 0, 0.107, 0.25], ["Ge", "4c", 0, 0.542, 0.25], ["Cl", "4c", 0, 0.8106, 0.25]], "relaxed_in": "r²SCAN+rVV10", "before_relaxation": {"source": "a guess, made by putting other elements into another crystal's structure, and relaxing or resizing it with learned potentials", "space_group": "Cmcm", "cell": {"a": 4.271, "b": 18.565, "c": 3.79}, "sites": [["Ga", "4c", 0, 0.1042, 0.25], ["Ge", "4c", 0, 0.5404, 0.25], ["Cl", "4c", 0, 0.8154, 0.25]]}}, "notes_on_the_results": {"notes": ["With a gap as narrow as this crystal's, r²SCAN+rVV10 can put the wrong valley lowest, as it does in Ge.", "The strongest bonds, judged by their lengths, form layers, and the shortest contact between those is Cl–Cl at 3.58 Å.", "The GaCl₂ in the mixture lies 30 meV per atom below a measured form, which is in space group Pnna (COD 2107309).", "The relaxed crystal is itself among the listed phases, one built by analogy with a form of GaGeBr.", "No moments survive from a start with parallel spins.", "The band gap is direct, at the zone-boundary point k = (0, 1, 0). Here k is in the reciprocal axes of the conventional cell.", "At its size, the gap in r²SCAN+rVV10 is typically 20 to 40% too narrow, by our tests, and can be under half the real one."]}, "run_times": {"relaxation_and_ground_state": ["The learned potential PET-MAD, first guess at the structure, which DFT may not use (6 atoms): 11 s on 4 vCPUs (AMD EPYC).", "r²SCAN+rVV10 single point (6 atoms, 60 k-points, spin-polarised): 20 s on 4 vCPUs (Intel Xeon).", "r²SCAN+rVV10 relaxation (6 atoms, 120 k-points, 8 steps): 23 s on 4 vCPUs (Intel Xeon).", "r²SCAN+rVV10 relaxation (6 atoms, 270 k-points, 3 steps): 7 s on 16 vCPUs (Intel Xeon).", "r²SCAN+rVV10 single point with band energies (6 atoms, 168 k-points, bands at 153 k-points): 4 s on 16 vCPUs (AMD EPYC).", "r²SCAN+rVV10 single point with band energies (6 atoms, 168 k-points, bands at 4 k-points): 13 s on 4 vCPUs (Intel Xeon).", "Together these used 7.4 vCPU-minutes."]}}